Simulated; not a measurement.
{"formula": "MgAg5Zn2Ga", "space_group": "Cmc2_1", "property": "orbital make-up of the electronic states", "method": {"name": "r²SCAN, with Löwdin's projections of the states", "program": "our DFT code", "known_error": "In our tests on 61 crystals, our DFT code and VASP agreed within 0.05 eV on a centre and 1 point on a share nine times in ten, but another choice of orbitals often changes a share by 10 to 60% of itself, and typically moves a centre by 0.1 eV, or by 0.3 for an early metal's d and 0.7 for a metal's p."}, "notes": ["Our DFT code projects the states on free atoms' orbitals, made orthogonal by Löwdin's method, and our own script averages over energy, so counts and shares are approximate.", "A shell's centre is the mean energy of the middle 80% of its filled states, over all its element's atoms, and its marks are the means around their 10% and 90% points. Its count includes its share of the bonds, so a formally empty shell has one too.", "In our tests against measurement (in arXiv:1505.05245 and arXiv:2007.11150), r²SCAN put the d states of Zn and Cd 1.6 to 3.2 eV too high.", "Energies are from the Fermi level, and states are counted down to −12 eV, or −17 for Zn 3d, Ga 4s and Ga 4p. A shell may have gaps between its marks, so its centre is a mean and needn't be a level. Weight in a distant band can pull a mark far out, and the centre too.", "Densities of states are of both spins, and are converged to about 5%, except beside narrow peaks and in dips. Those at the Fermi level are averaged over about 0.1 eV, so beside a steep edge they take in its tail."], "caution": "Some of these results are doubtful; see the notes after them.", "structure": {"cell": {"a": 2.897, "b": 16.12, "c": 13.049}, "sites": [["Mg", "4a", 0, 0.2271, 0], ["Ag", "4a", 0, 0.0293, 0.3082], ["Ag", "4a", 0, 0.0573, 0.0002], ["Ag", "4a", 0, 0.2009, 0.6743], ["Ag", "4a", 0, 0.2069, 0.3238], ["Ag", "4a", 0, 0.4538, 0.1453], ["Zn", "4a", 0, 0.3732, 0.6646], ["Zn", "4a", 0, 0.3781, 0.337], ["Ga", "4a", 0, 0.114, 0.4901]], "relaxed_in": "r²SCAN", "starting_structure": "a calculated one from the Alexandria database"}, "values": {"filled_shells": {"Ag 4d": {"electrons_per_atom": 9.8, "centre_eV": -5.17, "lower_mark_eV": -6.4, "upper_mark_eV": -3.9}, "Zn 3d": {"electrons_per_atom": 10.0, "centre_eV": -7.61, "lower_mark_eV": -7.8, "upper_mark_eV": -7.0}, "Ga 4s": {"electrons_per_atom": 1.5, "centre_eV": -6.31, "lower_mark_eV": -9.3, "upper_mark_eV": -1.5}, "Ga 4p": {"electrons_per_atom": 2.7, "centre_eV": -3.32, "lower_mark_eV": -7.1, "upper_mark_eV": -0.5}}, "states_at_the_fermi_level_per_eV_per_atom": 0.29, "mean_states_per_eV_per_atom_in_ranges_from_the_fermi_level": {"−1.5 to 0 eV": 0.29, "−0.3 to 0 eV": 0.29, "0 to 0.3 eV": 0.28, "0 to 1.5 eV": 0.27}, "shares_at_the_fermi_level_percent": {"Ga 4p": 21, "Ag 4d": 9, "Ga 4s": 3, "the rest": 67}, "states_at_the_fermi_level_per_eV_per_atom_of_its_element": {"Ag 4d": 0.047, "Zn 3d": 0.005, "Ga 4s": 0.084, "Ga 4p": 0.54}}, "ground_state": {"method": "r²SCAN", "program": "our DFT code", "energy_above_hull_meV_per_atom": 59, "magnetic_order": "none"}, "notes_on_the_results": {"notes": ["Within 1.5 eV of the Fermi level the density of states, per eV and atom and averaged over about 0.1 eV, is highest (0.31) at −0.95 eV. Within 1.5 eV of the Fermi level it is lowest (0.24) at +1.00 eV.", "The rest of the states lies in shells that aren't named, such as most elements' outer s, or in no orbital, as between the atoms. At the Fermi level it is so large that the named shells are a poor description. Most metals' empty p shells aren't projected on, so their neighbours' counts and shares take in part of that weight."]}, "run_times": {"this_property": ["Our DFT code, r²SCAN single point with density of states (18 atoms, 432 k-points, 2,645-point k-mesh for the density of states): 5.5 min on 16 vCPUs (Intel Xeon)."]}}